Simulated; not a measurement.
{"formula": "BaCuInF7", "space_group": "C2/c", "property": "vacancy", "of": {"defect": "Cu vacancy", "charge": 0}, "method": {"name": "r²SCAN supercell, relaxed in a fixed cell", "program": "dft", "known_error": "In 25 pure metals the vacancy's energy was 0.3 eV from the measured one on average and up to 1.1 eV off, and five vacancies other than O's in compounds with a gap were 0.2 to 1.1 eV too low; no alloy or metallic compound was checked, and of magnetic compounds only two oxides, whose O vacancies were 0.3 and 0.9 eV too high."}, "notes": ["Only the neutral defect was calculated, though in a crystal with a gap a charged one may cost less.", "The remaining notes are on the crystal's structure and ground state.", "r²SCAN can choose the wrong magnetic order, or give one to a crystal that really has none."], "caution": "The crystal's structure or ground state is in some doubt; see the notes after the results.", "structure": {"cell": {"a": 9.583, "b": 9.581, "c": 7.747, "beta": 126.76}, "sites": [["Ba", "4e", 0, 0.3882, 0.25], ["Cu", "4c", 0.25, 0.25, 0], ["In", "4a", 0, 0, 0], ["F", "4e", 0, 0.9019, 0.25], ["F", "8f", 0.116, 0.3848, 0.0101], ["F", "8f", 0.1428, 0.1532, 0.4962], ["F", "8f", 0.2255, 0.1233, 0.1797]], "relaxed_in": "r²SCAN", "starting_structure": "a calculated one from the Materials Project"}, "values": {"formation_energy_with_its_atom_put_in_its_element_eV": null, "element_as": null, "change_of_net_moment_muB": null}, "ground_state": {"method": "r²SCAN", "program": "dft", "energy_above_hull_meV_per_atom": 9, "magnetic_order": "antiferromagnetic", "kind_of_order_is_decided_in_this_method": false}, "notes_on_the_results": {"notes": ["Its energy isn't settled. Of the 81 atoms over 5.0 Å away, it moves 2 by more than the 0.5 Å that is allowed. The largest such move is F's 0.61 Å, so the supercell may be too small for it, or the crystal unstable. It changes the moments of atoms over 5.0 Å away by up to 0.5 μB, so the supercell has left the crystal's magnetic state. In a supercell of 120 atoms that repeats every 12.3 Å, the calculation gave 4.15 eV for the vacancy, against fcc Cu (space group Fm-3m). That is after 0.14 eV was taken off, by an estimate, for electrons or holes that crowd the bands. The cell's net moment changed by 0.06 μB. A lone vacancy's energy in this crystal may be very different, so nothing here counts as a value. A learned potential (PET-OMat) gave DFT its first guess. Three further starting structures for DFT had a new bond between two of the vacancy's anions. Those gave no clearly lower form.", "The remaining notes are on the crystal's structure and ground state.", "The magnetic order is undecided, since the lowest states are too close to rank with confidence.", "The gap depends on the order: in r²SCAN and on the same k-points, another state, with a net moment of 1.0 μB per formula unit, has a gap that is 0.13 eV narrower.", "Without a U, the gap in r²SCAN of a compound with moments on an open d shell can be several times too narrow."]}, "run_times": {"this_property": ["The learned potential PET-OMat, relaxations of a supercell with a vacancy (119 atoms, 1 defect position): 3.2 min on 16 vCPUs (AMD EPYC).", "r²SCAN relaxation in a fixed cell, 6 runs (4 k-points, spin-polarised): from 1.8 min (119 atoms, 9 steps) to 4.2 min (119 atoms, 16 steps) on 16 vCPUs (AMD EPYC), summing to 17 min.", "r²SCAN single point, 10 runs (spin-polarised): from 11 s (40 atoms, 12 k-points) to 1.8 min (119 atoms, 12 k-points) on 16 vCPUs (AMD EPYC), summing to 9.4 min.", "Together these used 8.0 vCPU-hours.", "Its runs, timed or not, include those on the perfect crystal, but not any shared ones behind its element's energy."]}}